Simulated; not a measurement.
{"formula": "NbO2", "space_group": "I4_1/a", "property": "relaxed structure and ground state", "method": {"name": "PBE", "program": "VASP 6.6.1", "in_general": "The crystal is relaxed with density functional theory in VASP, a plane-wave PAW code, using PBE, a GGA functional, with spin. DFT starts from a learned potential's guess (PET-MAD or PET-OMat) where that lies near the starting structure, and from the starting structure too where the guess goes far. A few collinear magnetic orders are tried wherever a moment survives, and the relaxation keeps the starting symmetry unless such an order lowers it. All this is at 0 K, for perfectly ordered crystals, without zero-point energy, spin–orbit coupling, a Hubbard U or long-range dispersion forces. VASP gives the energies, forces and stresses, and our own optimiser moves the atoms and the cell, with the stress corrected for the finite cutoff."}, "structure": {"origin_choice": 2, "cell": {"a": 13.785, "c": 6.046}, "sites": [["Nb", "16f", 0.1135, 0.1239, 0.4742], ["Nb", "16f", 0.1249, 0.3839, 0.22], ["O", "16f", 0.0132, 0.3738, -0.0139], ["O", "16f", 0.0262, 0.3761, 0.5049], ["O", "16f", 0.1249, 0.0232, 0.7485], ["O", "16f", 0.1253, 0.0134, 0.2577]], "relaxed_in": "PBE", "starting_structure": "a measured one from the Crystallography Open Database", "before_relaxation": {"space_group": "I4_1/a", "origin_choice": 2, "cell": {"a": 13.7, "c": 5.987}, "sites": [["Nb", "16f", 0.118, 0.125, 0.483], ["Nb", "16f", 0.125, 0.383, 0.234], ["O", "16f", 0.014, 0.37, 0.001], ["O", "16f", 0.029, 0.375, 0.501], ["O", "16f", 0.124, 0.03, 0.743], ["O", "16f", 0.132, 0.016, 0.253]]}}, "values": {"volume_Å3_per_atom": 11.97, "density_g_per_cm3": 5.78, "formation_energy_eV_per_atom": -2.536, "band_gap_eV": 0.45, "least_direct_gap_eV": 0.59, "magnetic_order": "none"}, "measured": ["Measured at an unlisted temperature: a = 13.700 Å and c = 5.987 Å (Arkiv foer Kemi 19, 435, 1962; COD 1538349). The relaxed volume is 2.2% larger. In the measured cell, the relaxed fractional coordinates put every atom within 0.11 Å of its measured place."], "notes_on_the_results": {"notes": ["Relaxed NbO₂: space group I4_1/a, 48 atoms in the primitive cell, 11.97 Å³ per atom, 5.78 g/cm³", "Neighbours: Nb1 has 6 O at 1.94 to 2.17 Å and 1 Nb at 2.70 Å [NbO₆ octahedron, uneven bonds, angles 80 to 100°]. Nb2 has 6 O at 1.93 to 2.21 Å and 1 Nb at 2.70 Å [NbO₆ octahedron, uneven bonds, angles 78 to 98°]. O1 has 3 Nb (1 at 2.01, 1 at 2.05 and 1 at 2.09 Å). O2 has 3 Nb (1 at 1.94, 1 at 2.15 and 1 at 2.20 Å). O3 has 3 Nb (1 at 1.93, 1 at 2.17 and 1 at 2.21 Å). O4 has 3 Nb (1 at 2.02, 1 at 2.07 and 1 at 2.08 Å).", "Formation energy: −2.536 eV per atom, from bcc Nb (space group Im-3m) and O₂ molecules.", "Magnetism: no moments. No lower state came from starting with parallel or opposed spins.", "Band gap (PBE): 0.45 eV, indirect, from a point near k = (0, 0, 0.5) to Γ. The least direct gap is 0.59 eV, at a point near k = (0, 0, 0.11). Here k is in the reciprocal axes of the conventional cell."]}, "run_times": {"this_calculation": ["The learned potential PET-MAD, first guess at the structure, which DFT may not use (48 atoms): 16 s on 4 vCPUs (Intel Xeon).", "VASP, PBE single point, 5 runs (48 atoms): from 2.2 min (24 k-points, light settings) to 15 min (3×3×3 k-mesh, spin-polarised, light settings) on 32 vCPUs, summing to 41 min.", "The learned potential PET-OMat, finite-difference Hessian to precondition DFT's relaxation (48 atoms): 13 s on 4 vCPUs (Intel Xeon).", "VASP, PBE relaxation (48 atoms, 24 k-points, 5 steps): 20 min on 32 vCPUs (AMD EPYC).", "VASP, PBE single point with band energies (48 atoms, 45 k-points, bands at 57 k-points): 42 min on 32 vCPUs (AMD EPYC).", "Together these used 54 vCPU-hours."]}}